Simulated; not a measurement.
{"formula": "BaAcO2Br", "space_group": "I4mm", "property": "spin–orbit splittings at the band edges", "method": {"name": "r²SCAN with spin–orbit coupling", "program": "dft", "known_error": "In our tests on 11 semiconductors with no atom heavier than tellurium, r²SCAN's split-off energies were typically 5% under the measured ones (in Carrier and Wei, arXiv:cond-mat/0403409), while its gaps are usually too narrow, and its spin splittings have had only one test against measurement (Sakano et al., arXiv:1205.3005)."}, "notes": ["The bands, and so the gap, were made self-consistent with spin–orbit coupling, with no atom moved.", "Coordinates of k are in the reciprocal axes of the conventional cell.", "The remaining notes are on the crystal's structure and ground state.", "The gap in r²SCAN+rVV10 is typically 20 to 30% too narrow, by our tests."], "values": {"r²SCAN_gap_without_the_coupling_eV": 3.57, "r²SCAN_gap_with_the_coupling_eV": 3.54, "valence_top_at": "near k = (0.31, 0.31, 0)", "conduction_bottom_at": "near k = (0.01, 0.01, 0)", "valence_spin_splitting_meV": 20, "conduction_spin_splitting_meV": 5, "conduction_spin_splitting_coefficient_α_eV_Å": 0.25}, "structure": {"cell": {"a": 4.261, "c": 13.604}, "sites": [["Ba", "2a", 0, 0, 0], ["Ac", "2a", 0, 0, 0.3175], ["O", "4b", 0, 0.5, 0.3971], ["Br", "2a", 0, 0, 0.659]], "relaxed_in": "r²SCAN+rVV10", "starting_structure": "a calculated one from the Alexandria database"}, "ground_state": {"method": "r²SCAN+rVV10", "program": "dft", "energy_above_hull_meV_per_atom": 35, "magnetic_order": "none"}, "notes_on_the_results": {"notes": ["Without the coupling, neither edge is a threefold level that lies clear of the other bands, so no split-off energy is given.", "Spins at the valence edge: the band's two branches lie 20 meV apart. The edge is a valley away from the k-points at which time reversal makes them meet, so it has no linear coefficient. Of such points the band comes nearest to the edge at the zone-boundary point k = (0.5, 0.5, 0), 107 meV lower, near which its branches part by 2αk, with α of 0.07 eV Å across [0 0 1] and next to nothing along it.", "Spins at the conduction edge: the band's two branches lie 5.5 meV apart. The edge lies 0.011 Å⁻¹ from Γ, where time reversal makes them meet, and 1.4 meV lower than the band there. Near Γ they part by 2αk, with a linear coefficient α of 0.25 eV Å across [0 0 1] and next to nothing along it. The spins circle round the point at right angles to k, in Rashba's pattern. Their component along any one axis makes up at most 50% of their squared length, with each direction of k weighted by its splitting squared. Rashba's pattern makes up 100% of the spins' squared length, with the same weights."]}, "run_times": {"this_property": ["r²SCAN single point, 2 runs (5 atoms): 6 s (72 k-points) and 11 s (288 k-points) on 4 vCPUs (Intel Xeon).", "r²SCAN single point with band energies, 2 runs (5 atoms, 72 k-points): 7 s (bands at 10 k-points) and 12 s (bands at 55 k-points) on 4 vCPUs (Intel Xeon).", "r²SCAN+SOC single point with band energies (5 atoms, 72 k-points, with a search for the band edges over many further k-points): 56 s on 16 vCPUs (Intel Xeon).", "Together these used 17 vCPU-minutes."]}}